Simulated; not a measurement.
{"formula": "La2O3", "space_group": "P-3m1", "property": "phonon spectrum", "method": {"name": "harmonic phonons by finite displacements in r²SCAN", "program": "The DFT code for the forces and phonopy 4.13 for the interpolation, with our own scripts for the force constants and sums", "known_error": "In our tests of r²SCAN on insulators without moments, the highest optical frequency at Γ, without any longitudinal shift, was typically 1.3% from the measured one (91 crystals) and the entropy at 298 K 1.2% (62), with nine in ten within about 6 and 4%, but one soft polar mode was 30% too low."}, "notes": ["The force constants are from frozen waves at 14 distinct wavevectors, on a superlattice that is at least 18 Å across.", "The LO–TO splitting is from Born charges and ε∞ found by perturbation theory with r²SCAN.", "The optical frequencies at Γ are without the shift of the longitudinal modes.", "The sums over the modes are given whether or not the crystal survives to each temperature, and leave out anharmonicity and thermal expansion.", "An instability between the calculated wavevectors could be missed, as could a weak one to a uniform strain.", "The Debye temperature is that of a Debye spectrum with the same mean frequency, and can lie far from the usual one, which rests on the sound waves.", "The dispersion's lines are in the reciprocal axes of the conventional cell, and run from Γ up to the wave that doubles the primitive cell. A point with * is interpolated, which is least sure for the lowest branches, and can make a real mode imaginary. At ζ = 0 the longitudinal modes have their shift for that direction.", "The remaining notes are on the crystal's structure and ground state.", "The gap in r²SCAN is typically 20 to 30% too narrow, by our tests."], "caution": "The crystal's structure or ground state is in some doubt; see the notes after the results.", "structure": {"cell": {"a": 3.935, "c": 6.126}, "sites": [["La", "2d", "1/3", "2/3", 0.2461], ["O", "1a", 0, 0, 0], ["O", "2d", "1/3", "2/3", 0.6461]], "relaxed_in": "r²SCAN", "starting_structure": "a calculated one from the Alexandria database"}, "values": {"has_imaginary_modes": false, "highest_frequency_cm-1": 558, "optical_frequencies_at_gamma_cm-1": [102, 102, 186, 186, 189, 190, 358, 358, 391, 391, 392, 441], "highest_longitudinal_frequency_at_gamma_cm-1": 558, "frequencies_at_zone_boundary_cm-1": {"A": [62, 62, 89, 89, 99, 147, 188, 188, 346, 346, 389, 399, 399, 412, 513], "L": [74, 78, 109, 116, 132, 216, 220, 233, 240, 313, 313, 341, 394, 479, 532], "M": [77, 110, 114, 118, 158, 181, 213, 221, 282, 283, 313, 352, 394, 504, 509]}, "dispersion_cm-1": {"(ζ, 0, 0)": {"ζ = 0": [0, 0, 0, 102, 102, 186, 189, 190, 286, 358, 391, 391, 392, 441, 558], "ζ = 1/8*": [31, 34, 68, 104, 115, 185, 193, 200, 276, 351, 354, 388, 392, 464, 553], "ζ = 1/4*": [55, 67, 108, 111, 149, 176, 203, 224, 254, 307, 335, 375, 394, 485, 541], "ζ = 3/8*": [70, 93, 116, 120, 162, 196, 199, 215, 270, 287, 321, 359, 394, 496, 525], "ζ = 1/2": [77, 110, 114, 118, 158, 181, 213, 221, 282, 283, 313, 352, 394, 504, 509]}, "(ζ, ζ, 0)": {"ζ = 0": [0, 0, 0, 102, 102, 186, 189, 190, 286, 358, 391, 391, 392, 441, 558], "ζ = 1/6": [52, 80, 109, 136, 147, 174, 208, 239, 241, 292, 336, 369, 395, 490, 536], "ζ = 1/4*": [68, 98, 117, 155, 157, 187, 211, 214, 260, 292, 320, 346, 405, 496, 514], "ζ = 1/3": [72, 110, 110, 160, 160, 186, 213, 213, 261, 315, 321, 321, 414, 498, 498], "ζ = 1/2": [77, 110, 114, 118, 158, 181, 213, 221, 282, 283, 313, 352, 394, 504, 509]}, "(0, 0, ζ)": {"ζ = 0": [0, 0, 0, 102, 102, 186, 186, 189, 358, 358, 391, 391, 392, 404, 512], "ζ = 1/8*": [20, 20, 32, 101, 101, 185, 186, 186, 357, 357, 391, 392, 392, 406, 512], "ζ = 1/4*": [39, 39, 62, 98, 98, 173, 185, 185, 353, 353, 390, 395, 395, 409, 511], "ζ = 3/8*": [55, 55, 86, 93, 93, 157, 187, 187, 348, 348, 390, 398, 398, 411, 512], "ζ = 1/2": [62, 62, 89, 89, 99, 147, 188, 188, 346, 346, 389, 399, 399, 412, 513]}}, "density_of_states": {"bin_width_cm-1": 40, "percent_of_modes": [1, 8, 15, 8, 10, 12, 5, 8, 9, 8, 2, 1, 8, 5]}, "mean_frequency_cm-1": 253, "mean_frequency_by_element_cm-1": {"La": 138, "O": 329}, "debye_temperature_of_the_mean_frequency_K": 485, "widest_gap_cm-1": 0, "zero_point_energy_meV_per_atom": 47.0, "vibrational_free_energy_meV_per_atom": {"50 K": 47, "100 K": 44, "200 K": 30, "298 K": 7, "600 K": -103, "1000 K": -306}, "vibrational_entropy_J_per_K_mol_atoms": {"50 K": 2.4, "100 K": 7.8, "200 K": 18.3, "298 K": 26.4, "600 K": 42.4, "1000 K": 54.9}, "isochoric_heat_capacity_J_per_K_mol_atoms": {"50 K": 4.9, "100 K": 11.3, "200 K": 18.6, "298 K": 21.5, "600 K": 24.0, "1000 K": 24.6}, "isochoric_specific_heat_at_298_K_J_per_g_K": 0.331, "mean_on_site_force_constant_N_per_m": {"La": 202, "O": 116}, "rms_displacement_along_one_axis_at_298_K_Å": {"La": 0.076, "O": 0.1}, "rms_displacement_along_one_axis_at_0_K_Å": {"La": 0.033, "O": 0.063}, "rms_displacement_by_axis_at_298_K_Å": {"La": {"c": 0.074, "perpendicular to c": 0.077}, "O": {"c": 0.103, "perpendicular to c": 0.099}}}, "measured": ["The measured heat capacity is 21.76 J/(K·mol of atoms), at 298 K (quoted by the CRC Handbook of Chemistry and Physics, 2000).", "The measured standard entropy is 25.46 J/(K·mol of atoms), at 298 K, by adiabatic calorimetry (quoted by Zhang, thesis, 2016).", "A measured heat capacity is at constant pressure, and so tends to lie above one at constant volume. It also includes any share of the spins and of the conduction electrons.", "A measured entropy includes any share of the spins and of the conduction electrons, and what expansion adds, which a value at a fixed volume leaves out.", "Measured: Debye temperature 433 K.", "Measured: heat capacity 108.8 J/(mol K), or 21.76 J/(K·mol of atoms) (298.15 K, evaluated compilation).", "Measured: heat capacity 108.8 J/(mol K) (298.15 K, evaluated compilation).", "Measured: highest zone-centre phonon 408 cm⁻¹ (single crystal, Raman spectroscopy).", "Measured: standard entropy 127.32 J/(mol K) (298 K).", "Measured: standard entropy 25.464 J/(K·mol of atoms) (298 K).", "Measured: standard entropy 128.03 J/(mol K) (298 K)."], "ground_state": {"method": "r²SCAN", "program": "dft", "energy_above_hull_meV_per_atom": 0, "magnetic_order": "none"}, "notes_on_the_results": {"notes": ["The zone's boundary is listed only where a wave doubles the cell. The softest mode there has 93% of its kinetic energy on La, and moves the atoms mostly perpendicular to c. La moves furthest.", "The spectrum has no gap wider than 6 cm⁻¹.", "The remaining notes are on the crystal's structure and ground state.", "The crystal's relaxation moved far from the starting structure.", "The crystal's relaxation began in space group C2/m with 15 atoms in the primitive cell, and ended within 0.03 Å of the higher symmetry of space group P-3m1."]}, "run_times": {"this_property": ["r²SCAN single point, 36 runs: from 7 s (5 atoms, 144 k-points) to 32 s (15 atoms, 48 k-points) on 4 vCPUs (AMD EPYC), summing to 13 min.", "r²SCAN single point, 41 runs (30 atoms, 24 k-points): 15 to 26 s each on 16 vCPUs (AMD EPYC), summing to 14 min.", "r²SCAN DFPT permittivity and Born charges with their ground state (5 atoms, 144 k-points, further k-points of its own for the field's response): 11 s on 4 vCPUs (AMD EPYC).", "phonopy, phonon spectrum and thermal properties from given force constants (5 atoms): 3 s on 4 vCPUs (Intel Xeon).", "phonopy, phonon density of states from given force constants (5 atoms): 2 s on 4 vCPUs (Intel Xeon).", "phonopy, phonon dispersion from given force constants (5 atoms): 2 s on 4 vCPUs (Intel Xeon).", "Together these used 4.6 vCPU-hours."]}}